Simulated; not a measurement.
{"reaction": "Nb(OEt)5 + HF → NbF(OEt)4 + EtOH", "what": "Exchange of OEt in pentaethoxoniobium with HF, in the gas", "ligands": {"OEt": "ethoxo"}, "about": "Each species is calculated as one uncharged molecule in vacuum, in its lowest form found, whatever its form in a real solid, liquid or vapour. Molecules are chosen to fill series, and some have never been made.", "series": ["Exchange of X in NbX5 with HF, in the gas", "Exchange of OEt in Nb(OEt)5 with a co-reactant, in the gas"], "method": {"program": "The DFT code, in Gaussian basis sets, with all electrons and scalar relativity (X2C).", "structures": "Shapes, conformers and spins were searched with the learned potential OrbMol-v2. The lowest few of each spin were then relaxed in PBE0-D3(BJ), which also gave the harmonic vibrations. That used x2c-TZVPPall on C and H, and the energies' basis on other atoms.", "energies": "Single points on those structures, each with a search for lower electronic states, in x2c-TZVPPall (quadruple zeta from K on) with added diffuse functions, and with no counterpoise correction. Open shells are unrestricted, and so is a singlet where that lowers it. Each species has the spin that is lowest in ωB97M-V, which is the main method. ωB97M(2) is a double hybrid.", "CCSD(T)": "On restricted Hartree–Fock orbitals, in x2c-TZVPPall, plus MP2's change on going to x2c-QZVPPall with added diffuse functions. Hf to Hg instead have cc-pwCVTZ-PP and cc-pwCVQZ-PP, with core potentials. The valence is correlated, with any shells just under it, and the rest is frozen. It isn't extrapolated to a complete basis.", "thermal_terms": "An ideal gas at 1 bar, of rigid rotors with PBE0-D3(BJ)'s unscaled harmonic vibrations. The entropy of modes under about 100 cm⁻¹ is damped by Grimme's formula. Only one conformer counts, so entropies and free energies of floppy molecules are rough. All the methods share these terms, and the spin–orbit shift.", "charges_and_bond_orders": "Intrinsic charges and spin populations come from the DFT code's own form of intrinsic atomic orbitals, and bond orders are Wiberg–Mayer indices in similar orbitals.", "spin_orbit_coupling": "Its shift is that of self-consistent two-component PBE0, in a triple-zeta basis with spin–orbit core potentials on heavy atoms. A light degenerate radical has its first-order lowering instead, and a free F, Cl or Br atom has its hydride's shift plus that lowering (an atom's from the DFT code's built-in PBE atom)."}, "check_against_measurements": "This reaction counts as unchecked, as the check had too few cases like it. On 30 measured exchange enthalpies (nearly all the mean, per ligand, of replacing all of a centre's halides, methyls or hydrides with HF or water), ωB97M-V is off by a mean of 5 kJ/mol (11%), and passes the marks that were set beforehand.", "check_of_the_search": "Of 139 random reactions that were searched again, with 2.5 times the effort and other random starts, 0 of 263 species and 2 of 32 saddles came out over 4 kJ/mol lower. The largest fall in a barrier was 41 kJ/mol (13%). The reaction enthalpies moved by a mean of 0.1 kJ/mol (0.04%). That leaves out 1 whose repeat hadn't ended.", "products_less_reactants": {"enthalpy_at_298_K_kJ_per_mol": {"ωB97M-V": -44.3, "PBE0-D3(BJ)": -41.4, "r²SCAN-D4": -45.9, "ωB97M(2)": -40.4, "CCSD(T)": -33.0}, "agreement": "The 5 values agree on its sign. They span 13 kJ/mol, or 29% of ωB97M-V's.", "its_parts_kJ_per_mol": {"ωB97M-V electronic energy": -48.3, "spin–orbit shift": 0.0, "PBE0-D3(BJ) zero-point energy": 7.3, "heating to 298 K": -3.3}, "PBE0-D3(BJ)_entropy_at_298_K_J_per_mol_K": 44, "ωB97M-V_Gibbs_energy_at_1_bar_kJ_per_mol": {"298 K": -58, "500 K": -68, "700 K": -78}, "D3(BJ)_dispersion's_part_of_PBE0's_value_kJ_per_mol": 16.5}, "species": [{"species": "Nb(OEt)5", "name": "pentaethoxoniobium", "formula": "C10H25NbO5", "spin": "singlet", "starts_relaxed": {"by the learned potential": 56, "by DFT, until clearly higher": 2}, "in_PBE0-D3(BJ)": {"bonds_to_the_centre": [{"ligand": "OEt", "count": 3, "distances_Å": {"Nb–O": 1.913}, "bond_order": 0.89, "relaxed_force_constant_N_per_m": 302, "ligand's_intrinsic_charge_e": -0.38}, {"ligand": "OEt", "count": 2, "distances_Å": {"Nb–O": 1.888}, "bond_order": 0.94, "relaxed_force_constant_N_per_m": 356, "ligand's_intrinsic_charge_e": -0.35}], "angles_degrees": {"O–Nb–O": [85, 86, 89, 90, 93, 97, 119, 122, 171]}, "centre's_charge_e": {"intrinsic": 1.8, "Bader": 2.86}, "dipole_moment_D": 1.21, "highest_filled_level_eV": -7.56, "orbital_gap_eV": 6.63, "zero_point_energy_kJ_per_mol": 923.7, "entropy_at_298_K_J_per_mol_K": 681, "strongest_harmonic_infrared_bands_[cm⁻¹,km/mol]": [[596, 420], [1103, 307], [1138, 629], [1165, 757], [3126, 208]], "atoms_Å": "Nb 0.000 0.000 0.000; C -3.704 -0.780 -0.136; C -2.577 -1.250 -1.029; O -1.363 -1.303 -0.326; H -4.650 -0.770 -0.682; H -3.811 -1.440 0.727; H -3.509 0.230 0.230; H -2.788 -2.256 -1.406; H -2.476 -0.586 -1.895; C 1.273 -3.388 2.100; C 0.250 -2.276 2.166; O 0.613 -1.214 1.343; H 2.256 -3.027 2.408; H 1.351 -3.773 1.081; H 0.986 -4.212 2.757; H 0.151 -1.919 3.199; H -0.734 -2.645 1.847; C -1.316 0.999 3.433; C -0.020 1.344 2.736; O -0.182 1.348 1.343; H -2.100 1.707 3.158; H -1.647 -0.003 3.152; H -1.190 1.027 4.518; H 0.763 0.630 3.016; H 0.318 2.342 3.036; C 3.726 0.108 0.165; C 2.865 -0.723 -0.758; O 1.612 -0.120 -0.974; H 3.869 1.110 -0.241; H 3.258 0.192 1.147; H 4.706 -0.358 0.292; H 3.346 -0.840 -1.734; H 2.715 -1.723 -0.335; C -1.218 3.308 -2.276; C -1.732 2.304 -1.270; O -0.868 1.216 -1.168; H -1.902 4.156 -2.349; H -0.237 3.679 -1.976; H -1.125 2.852 -3.263; H -2.729 1.952 -1.565; H -1.825 2.767 -0.279"}}, {"species": "HF", "name": "hydrogen fluoride", "formula": "HF", "smiles": "F", "spin": "singlet"}, {"species": "NbF(OEt)4", "name": "tetraethoxofluoroniobium", "formula": "C8H20FNbO4", "spin": "singlet", "starts_relaxed": {"by the learned potential": 60, "by DFT, until clearly higher": 3}, "in_PBE0-D3(BJ)": {"bonds_to_the_centre": [{"ligand": "F", "count": 1, "distances_Å": {"Nb–F": 1.94}, "bond_order": 0.62, "relaxed_force_constant_N_per_m": 277, "ligand's_intrinsic_charge_e": -0.57}, {"ligand": "OEt", "count": 3, "distances_Å": {"Nb–O": 1.877}, "bond_order": 0.97, "relaxed_force_constant_N_per_m": 366, "ligand's_intrinsic_charge_e": -0.32}, {"ligand": "OEt", "count": 1, "distances_Å": {"Nb–O": 1.897}, "bond_order": 0.93, "relaxed_force_constant_N_per_m": 317, "ligand's_intrinsic_charge_e": -0.35}], "angles_degrees": {"F–Nb–O": [84, 87, 172], "O–Nb–O": [88, 97, 116, 121]}, "centre's_charge_e": {"intrinsic": 1.86, "Bader": 2.9}, "dipole_moment_D": 0.6, "highest_filled_level_eV": -7.88, "orbital_gap_eV": 6.75, "zero_point_energy_kJ_per_mol": 745.3, "entropy_at_298_K_J_per_mol_K": 629, "strongest_harmonic_infrared_bands_[cm⁻¹,km/mol]": [[589, 235], [610, 213], [1105, 318], [1133, 670], [1159, 501]], "atoms_Å": "Nb 0.000 0.000 0.000; F 0.633 -1.561 0.962; C 3.511 0.741 1.438; C 3.053 -0.001 0.205; O 1.801 0.473 -0.233; H 3.572 1.813 1.244; H 4.496 0.388 1.748; H 2.814 0.577 2.262; H 3.762 0.139 -0.617; H 2.975 -1.074 0.411; C -2.229 -3.066 -1.298; C -0.801 -2.592 -1.438; O -0.720 -1.198 -1.254; H -2.287 -4.143 -1.470; H -2.875 -2.565 -2.020; H -2.606 -2.859 -0.295; H -0.155 -3.085 -0.705; H -0.418 -2.819 -2.437; C -2.310 -1.123 2.859; C -1.066 -0.264 2.859; O -0.901 0.388 1.623; H -2.220 -1.920 2.118; H -3.193 -0.526 2.624; H -2.454 -1.584 3.838; H -1.136 0.509 3.631; H -0.185 -0.877 3.068; C -2.850 2.397 -1.535; C -1.655 2.614 -0.634; O -0.756 1.553 -0.727; H -3.382 1.487 -1.253; H -3.540 3.240 -1.455; H -2.536 2.303 -2.575; H -1.132 3.537 -0.905; H -1.971 2.703 0.413"}}, {"species": "EtOH", "name": "ethanol", "formula": "C2H6O", "smiles": "CCO", "spin": "singlet"}], "run_times": ["search over shapes, conformers and spins, with the learned potential OrbMol-v2, 4 runs (2 to 41 atoms): 10 to 831 s each on 4 vCPUs (AMD EPYC).", "PBE0-D3(BJ) relaxations and vibrations, in the DFT code, 2 runs (34 to 41 atoms): 675 to 1,002 s each on 16 vCPUs (AMD EPYC).", "single points in four functionals, with PBE0's charges and bond orders, in the DFT code, 3 runs (34 to 43 atoms): 256 to 534 s each on 16 vCPUs (AMD EPYC, Intel Xeon).", "PBE0-D3(BJ) relaxations and vibrations, in the DFT code, 2 runs (2 to 9 atoms): 4 to 13 s each on 4 vCPUs (AMD EPYC).", "single points in four functionals, with PBE0's charges and bond orders, in the DFT code, 2 runs (2 to 9 atoms): 9 to 28 s each on 4 vCPUs (AMD EPYC).", "PBE0 single points without and with spin–orbit coupling, in the DFT code, 3 runs (34 to 43 atoms): 29 to 36 s each on 16 vCPUs (AMD EPYC).", "CCSD(T) in a triple-zeta basis, and MP2 in a quadruple-zeta one, in the DFT code, 2 runs (34 to 41 atoms): 69 to 178 s each on one H200.", "PBE0 single points without and with spin–orbit coupling, in the DFT code, 2 runs (2 to 9 atoms): 3 to 4 s each on 4 vCPUs (AMD EPYC).", "CCSD(T) in a triple-zeta basis, and MP2 in a quadruple-zeta one, in the DFT code (2 atoms): 3 s on 4 vCPUs (AMD EPYC).", "CCSD(T) in a triple-zeta basis, and MP2 in a quadruple-zeta one, in the DFT code (9 atoms): 7 s on 8 vCPUs (AMD EPYC).", "search for the saddle point, with the learned potential OrbMol-v2, 2 runs (43 atoms): 2,790 to 6,497 s each on 4 vCPUs (AMD EPYC).", "PBE0-D3(BJ) saddle search and vibrations, in the DFT code (43 atoms): 1,929 s on 16 vCPUs (Intel Xeon)."]}